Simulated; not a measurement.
{"formula": "LiCaAlF6", "space_group": "P-31c", "property": "relaxed structure and ground state", "method": {"name": "PBEsol", "program": "dft", "in_general": "The crystal is relaxed with density functional theory in a plane-wave PAW code, using PBEsol, a GGA functional, with spin. DFT starts from a learned potential's guess (PET-MAD or PET-OMat) where that lies near the starting structure, and from the starting structure too where the guess goes far. A few collinear magnetic orders are tried wherever a moment survives, and the relaxation keeps the starting symmetry unless such an order lowers it. All this is at 0 K, for perfectly ordered crystals, without zero-point energy, spin–orbit coupling, a Hubbard U or long-range dispersion forces."}, "values": {"volume_Å3_per_atom": 11.6, "density_g_per_cm3": 2.99, "formation_energy_eV_per_atom": -3.589, "band_gap_eV": 7.79, "least_direct_gap_eV": 7.82, "magnetic_order": "none"}, "structure": {"cell": {"a": 5.004, "c": 9.631}, "sites": [["Li", "2c", "1/3", "2/3", 0.25], ["Ca", "2b", 0, 0, 0], ["Al", "2d", "2/3", "1/3", 0.25], ["F", "12i", 0.0289, 0.3744, 0.6428]], "relaxed_in": "PBEsol", "starting_structure": "a measured one from the Crystallography Open Database", "before_relaxation": {"space_group": "P-31c", "cell": {"a": 5.007, "c": 9.642}, "sites": [["Li", "2c", "1/3", "2/3", 0.25], ["Ca", "2b", 0, 0, 0], ["Al", "2d", "2/3", "1/3", 0.25], ["F", "12i", 0.0311, 0.3769, 0.6434]]}}, "measured": ["Measured at an unlisted temperature: a = 5.007 Å and c = 9.642 Å (Crystallography Reports 38, 446, 1993; COD 9012618). The relaxed volume is 0.2% smaller. In the measured cell, the relaxed fractional coordinates put every atom within 0.02 Å of its measured place."], "notes_on_the_results": {"notes": ["Relaxed LiCaAlF₆: space group P-31c, 18 atoms in the primitive cell, 11.60 Å³ per atom, 2.99 g/cm³", "Neighbours: Li has 6 F at 2.01 Å [LiF₆ octahedron, angles 77 to 96°]. Ca has 6 F at 2.27 Å [CaF₆ octahedron]. Al has 6 F at 1.82 Å [AlF₆ octahedron]. F has 1 Al at 1.82 Å, 1 Li at 2.01 Å and 1 Ca at 2.27 Å. The shortest Li–Al distance is 2.89 Å, Li–Ca 3.76 Å and Ca–Al 3.76 Å.", "Formation energy: −3.589 eV per atom, from bcc Li (space group Im-3m), fcc Ca (space group Fm-3m), fcc Al (space group Fm-3m) and F₂ molecules.", "Magnetism: no moments survive from a start with parallel spins.", "Band gap (PBEsol): 7.79 eV, indirect, from a point near k = (0.33, 0.04, 0) to Γ. The least direct gap is 7.82 eV, at Γ. Here k is in the reciprocal axes of the conventional cell."]}, "run_times": {"this_calculation": ["PBEsol single point, 2 runs (18 atoms): 7 s (48 k-points, spin-polarised) and 20 s (256 k-points) on 4 vCPUs (Intel Xeon).", "PBEsol relaxation (18 atoms, 48 k-points, 5 steps): 6 s on 4 vCPUs (AMD EPYC).", "PBEsol single point with band energies, 2 runs (18 atoms, 48 k-points): 7 s (bands at 51 k-points) and 9 s (bands at 15 k-points) on 4 vCPUs.", "Together these used 3.3 vCPU-minutes."]}}